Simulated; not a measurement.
{"formula": "Nb5Ga3", "space_group": "I4/mcm", "property": "surface energy and work function", "of": {"face": "(1 0 1)", "termination": "Nb, with Ga at 0.40 Å beneath it as cut"}, "method": {"name": "r²SCAN on a slab", "program": "dft", "known_error": "In our r²SCAN tests, work functions were 0.2 eV too low on average and up to 0.7 (37 faces of 16 crystals), and five elements' mean surface energies within 21% of measurement; compounds' are untested."}, "notes": ["The surface stress is rough: in our test on one face of a metal, it went from 0.8 to 1.9 N/m with the mesh and the thickness.", "The cut breaks 27.0 Nb–Ga (2.72 to 2.94 Å), 25.3 Nb–Nb (2.53 to 3.41 Å) and 1.7 Ga–Ga (2.53 Å) bonds per nm², for the two new faces together.", "The slab is bare and stoichiometric. A learned potential (PET-OMat) chose its cut and starting positions, from which r²SCAN relaxed it. A reconstruction may have been missed, and no other thickness was tried."], "structure": {"cell": {"a": 10.318, "c": 5.053}, "sites": [["Nb", "4b", 0, 0.5, 0.25], ["Nb", "16k", 0.0759, 0.2207, 0], ["Ga", "4a", 0, 0, 0.25], ["Ga", "8h", 0.1652, 0.6652, 0]], "relaxed_in": "r²SCAN", "starting_structure": "a calculated one from the Materials Project", "slab": {"atoms": 48, "thickness_A": 13.6, "surface_cell": {"a": 7.72, "b": 7.72, "gamma": 83.9}}}, "values": {"surface_energy_J_per_m2": 2.26, "work_function_eV": 4.03, "tensile_surface_stress_averaged_over_directions_N_per_m": 0.9, "outer_atoms_move_out_from_slab_middle_A": {"Nb": -0.41}}, "ground_state": {"method": "r²SCAN", "program": "dft", "energy_above_hull_meV_per_atom": 10, "magnetic_order": "none"}, "run_times": {"this_property": ["The learned potential PET-OMat, first guess at the structure, which DFT may not use (16 atoms): 8 s on 4 vCPUs (AMD EPYC).", "The learned potential PET-OMat, screening and relaxations of candidate slabs, 3 runs (at most 112 atoms): from 55 s (1 face) to 4.4 min (12 faces) on 16 vCPUs (AMD EPYC), summing to 6.3 min.", "r²SCAN relaxation in a fixed cell (48 atoms, 25 k-points, cell with vacuum, 7 steps): 78 s on 16 vCPUs (AMD EPYC).", "r²SCAN single point (48 atoms, 49 k-points, cell with vacuum): 87 s on 16 vCPUs (AMD EPYC).", "r²SCAN single point (16 atoms, 735 k-points): 69 s on 4 vCPUs (AMD EPYC).", "r²SCAN relaxation in a fixed cell, 3 runs (cell with vacuum): from 39 s (32 atoms, 32 k-points, 5 steps) to 80 s (64 atoms, 24 k-points, 6 steps) on 16 vCPUs (Intel Xeon), summing to 3.1 min.", "r²SCAN single point, 6 runs: from 38 s (32 atoms, 66 k-points, cell with vacuum) to 91 s (16 atoms, 858 k-points) on 16 vCPUs (Intel Xeon), summing to 6.7 min.", "Together these used 5.1 vCPU-hours.", "These runs were for 4 cuts of its faces together."]}}